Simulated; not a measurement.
{"formula": "Mg3TiPt12", "space_group": "P4/mmm", "property": "electric field gradients and quadrupole couplings", "method": {"name": "r²SCAN", "program": "dft", "known_error": "These runs use's own PAW data, which differ from the ground state's."}, "notes": ["The gradients are for atoms at rest. Vzz is the tensor's principal value of largest size. A coupling is the size of eQVzz/h, for the isotope's tabulated quadrupole moment Q (Stone, IAEA, INDC(NDS)-0833, 2021). A site's number counts its element's sites in the structure's order.", "Spin–orbit coupling is left out, which can move the gradients at and beside Pt. In our tests it moved some heavy elements' by next to nothing, and Bi's in Bi₂Se₃ by over half."], "caution": "Some of these results are doubtful; see the notes after them.", "values": {"sites": {"Mg1": {"Vzz_1e21_V_per_m2": 0.03}, "Mg2": {"Vzz_1e21_V_per_m2": 0.14, "asymmetry": 0.0, "isotope": "25Mg", "quadrupole_coupling_size_MHz": 0.689, "highest_NQR_line_MHz": 0.207}, "Ti": {"Vzz_1e21_V_per_m2": -0.44, "asymmetry": 0.0, "isotope": "49Ti", "quadrupole_coupling_size_MHz": 2.63, "highest_NQR_line_MHz": 0.564}, "Pt1": {"Vzz_1e21_V_per_m2": -7.33, "asymmetry": 0.0, "Vzz_axis": "along c"}, "Pt2": {"Vzz_1e21_V_per_m2": -9.17, "asymmetry": 0.0, "Vzz_axis": "along c"}, "Pt3": {"Vzz_1e21_V_per_m2": -4.7, "asymmetry": 0.0, "Vzz_axis": "along c"}, "Pt4": {"Vzz_1e21_V_per_m2": -6.17, "asymmetry": 0.49, "Vzz_axis": "at right angles to c"}, "Pt5": {"Vzz_1e21_V_per_m2": -6.63, "asymmetry": 0.05, "Vzz_axis": "at right angles to c"}}}, "structure": {"cell": {"a": 3.924, "c": 15.695}, "sites": [["Mg", "1a", 0, 0, 0], ["Mg", "2g", 0, 0, 0.2495], ["Ti", "1b", 0, 0, 0.5], ["Pt", "1c", 0.5, 0.5, 0], ["Pt", "1d", 0.5, 0.5, 0.5], ["Pt", "2h", 0.5, 0.5, 0.2512], ["Pt", "4i", 0, 0.5, 0.1253], ["Pt", "4i", 0, 0.5, 0.378]], "relaxed_in": "r²SCAN", "starting_structure": "a calculated one from the Alexandria database"}, "ground_state": {"method": "r²SCAN", "program": "dft", "energy_above_hull_meV_per_atom": 3, "magnetic_order": "none"}, "notes_on_the_results": {"notes": ["By Löwdin's projections in the DFT code, Pt1's d orbitals hold 9.07 electrons, and dxy + dx²−y² − (dxz + dyz)/2 − dz² is +0.15, with z along the axis of Vzz; Pt2's d orbitals hold 8.94 electrons, and dxy + dx²−y² − (dxz + dyz)/2 − dz² is +0.01, with z along the axis of Vzz; Pt5's d orbitals hold 9.00 electrons, and dxy + dx²−y² − (dxz + dyz)/2 − dz² is +0.08, with z along the axis of Vzz. These counts move charge from anions to cations, so they compare only between sites with like neighbours, and to about 0.03 electron. A positive imbalance makes Vzz more positive, but uneven p orbitals, which aren't counted, often outweigh it.", "The gradient at Pt1, Pt2, Pt3, Pt4 and Pt5 is what is left of large parts that cancel.", "At Mg1, Mg2 and Ti, a coarser mesh of k-points may change the gradient by up to a quarter, or by 0.04 × 10²¹ V/m² where it is small.", "We haven't compared a gradient at Pt1, Pt2, Pt3, Pt4 and Pt5 with measurement, so the known error doesn't cover it.", "At Mg1 the asymmetry comes out as 0.00, and 25Mg's coupling and highest NQR line as 0.149 and 0.045 MHz. Only Vzz is given as a value, and it shows only that the gradient is near zero, since in a metal so small a one may be mostly the k-mesh's noise."]}, "run_times": {"this_property": ["r²SCAN single point with electric field gradients (16 atoms, 768 k-points): 71 s on 4 vCPUs (Intel Xeon).", "r²SCAN single point with electric field gradients on a coarser k-mesh as a check (16 atoms, 392 k-points): 89 s on 4 vCPUs (Intel Xeon).", "r²SCAN single point (16 atoms, 864 k-points): 16 s on 16 vCPUs (AMD EPYC).", "Together these used 15 vCPU-minutes."]}}